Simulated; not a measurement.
{"series": "A molecule breaks one of a surface atom's bonds (the proton's relay: none; the surface: Si(110), with one H on each top Si atom; the site: 1; the bond: to *SiH (a chain bond); the atom's end groups: Br; the atom's bonds to the solid: 3)", "what_changes": "the etchant", "about": "These values are gathered from the members' own records, and the series may have further members that aren't given here. A pair of members is compared in the methods that have both. The methods disagree on it if two put it in opposite orders, each by more than any stated margin, and it's otherwise too close to tell if one is within that margin. Signs are counted likewise. A percentage is null where the mean size is within the margin. Agreement between methods doesn't show that they're right.", "quantities": [{"quantity": "the barrier from the lowest earlier minimum on the surface to the saddle, in eV"}, {"quantity": "the largest rise on the whole way from the reactants to the products, any desorption included, in eV"}, {"quantity": "the saddle's energy from the gas, in eV"}, {"quantity": "the adsorption energy, in eV", "methods_and_checks": [{"for": ["Br₂", "HBr", "HCl"], "about": "Plane-wave PAW DFT on slabs in VASP 6.6.1, with no zero-point terms. A learned potential proposed the structures, r²SCAN+rVV10 converged them, and any other method is a single point on those. Where 17 saddles from the same search were set against experiments, mostly for small molecules on silicon and metals, r²SCAN+rVV10's energy from the gas was off by 0.38 eV on average (70% of their mean size), and too low in 16. Against seven measured activation energies of eliminations from silanes, halodisilanes and germanes in the gas, r²SCAN+rVV10 with zero-point terms was off by 0.18 eV on average (8%), and missed our mark on the changes between like reactions (0.28 eV off, or about 100% of their mean size). On those molecules ωB97M-V (7%) and CCSD(T) (5%) met our marks. The highest step of one atom's removal didn't predict the measured activation energies of eight whole etches of Si and SiO₂, and missed our mark. Three of those, all by halogens or their atoms, had a stage for which no path to a stable product was found, and the other five were off by 0.8 eV on average (about 80%). These checks, and any counts of repeated searches, are from calculations in our DFT code, another code. The quickest 26 of 28 steps that were searched afresh in both codes had the same sort of outcome, though in one a search found only a part of the path. Their r²SCAN+rVV10 barriers and other energies differed by a mean 0.018 eV (under 2%), and by at most 0.05 eV but for two reaction energies (0.13 and 0.28 eV), whose searches probably found different products. The other 2 weren't compared. RPBE has no dispersion term, so can put a state that dispersion binds, as it does a large adsorbed molecule, far too high. The methods' agreement is therefore also counted without it."}, {"for": ["HF", "H₂O"], "about": "Plane-wave PAW DFT on slabs in VASP 6.6.1, with no zero-point terms. A learned potential proposed the structures, r²SCAN+rVV10 converged them, and any other method is a single point on those. Where 17 saddles from the same search were set against experiments, mostly for small molecules on silicon and metals, r²SCAN+rVV10's energy from the gas was off by 0.38 eV on average (70% of their mean size), and too low in 16. Against seven measured activation energies of eliminations from silanes, halodisilanes and germanes in the gas, r²SCAN+rVV10 with zero-point terms was off by 0.18 eV on average (8%), and missed our mark on the changes between like reactions (0.28 eV off, or about 100% of their mean size). On those molecules ωB97M-V (7%) and CCSD(T) (5%) met our marks. The highest step of one atom's removal didn't predict the measured activation energies of eight whole etches of Si and SiO₂, and missed our mark. Three of those, all by halogens or their atoms, had a stage for which no path to a stable product was found, and the other five were off by 0.8 eV on average (about 80%). These checks, and any counts of repeated searches, are from calculations in our DFT code, another code. The quickest 26 of 28 steps that were searched afresh in both codes had the same sort of outcome, though in one a search found only a part of the path. Their r²SCAN+rVV10 barriers and other energies differed by a mean 0.018 eV (under 2%), and by at most 0.05 eV but for two reaction energies (0.13 and 0.28 eV), whose searches probably found different products. The other 2 weren't compared. RPBE has no dispersion term, so can put a state that dispersion binds, as it does a large adsorbed molecule, far too high. The methods' agreement is therefore also counted without it. A value “on a cluster” is a hybrid's on the slab, corrected to the named method on a cluster that is cut from it, and so isn't independent of that hybrid's."}], "members": [{"member": "Br₂", "note": "Its own record lists a doubt. A search for the etchant's first reaction there has a record of its own. In its product one of the etchant's halogens bridges two atoms.", "r²SCAN+rVV10": -0.33, "HSE06-D3(BJ)": -0.36, "rev-vdW-DF2": -0.38, "RPBE": 0.0}, {"member": "HBr", "r²SCAN+rVV10": -0.21, "HSE06-D3(BJ)": -0.26, "rev-vdW-DF2": -0.23, "RPBE": 0.02}, {"member": "HCl", "r²SCAN+rVV10": -0.2, "HSE06-D3(BJ)": -0.24, "rev-vdW-DF2": -0.22, "RPBE": -0.01}, {"member": "HF", "r²SCAN+rVV10": -0.24, "HSE06-D3(BJ)": -0.22, "rev-vdW-DF2": -0.23, "RPBE": -0.08}, {"member": "H₂O", "r²SCAN+rVV10": -0.19, "CCSD(T) on a cluster": -0.16, "HSE06-D3(BJ)": -0.17, "rev-vdW-DF2": -0.18, "RPBE": 0.0, "ωB97M-V on a cluster": -0.18}], "agreement": {"margin": 0.03, "all methods but RPBE and CCSD(T) on a cluster and ωB97M-V on a cluster": {"on_each_member's_sign": {"agree": 5, "disagree": 0}, "on_each_pair's_order": {"agree": 5, "disagree": 0, "too_close_to_tell": 5}}, "all methods": {"on_each_member's_sign": {"agree": 1, "disagree": 0, "too_close_to_tell": 4}, "on_each_pair's_order": {"agree": 1, "disagree": 2, "too_close_to_tell": 7}}, "HSE06-D3(BJ) against r²SCAN+rVV10": {"on_each_member's_sign": {"agree": 5, "disagree": 0}, "on_each_pair's_order": {"agree": 5, "disagree": 0, "too_close_to_tell": 5}, "mean_difference": -0.016, "mean_absolute_difference_as_percent_of_the_mean_size": 13.7, "mean_absolute_difference_in_changes_between_members_as_percent_of_their_mean_size": 62.5}, "rev-vdW-DF2 against r²SCAN+rVV10": {"on_each_member's_sign": {"agree": 5, "disagree": 0}, "on_each_pair's_order": {"agree": 5, "disagree": 0, "too_close_to_tell": 5}, "mean_difference": -0.014, "mean_absolute_difference_as_percent_of_the_mean_size": 9.4, "mean_absolute_difference_in_changes_between_members_as_percent_of_their_mean_size": 46.9}, "RPBE against r²SCAN+rVV10": {"on_each_member's_sign": {"agree": 1, "disagree": 0, "too_close_to_tell": 4}, "on_each_pair's_order": {"agree": 2, "disagree": 1, "too_close_to_tell": 7}, "mean_difference": 0.22, "mean_absolute_difference_as_percent_of_the_mean_size": 94.0, "mean_absolute_difference_in_changes_between_members_as_percent_of_their_mean_size": 118.8}}}, {"quantity": "the reaction energy, in eV", "methods_and_checks": [{"for": ["Br₂", "HBr", "HCl"], "about": "Plane-wave PAW DFT on slabs in VASP 6.6.1, with no zero-point terms. A learned potential proposed the structures, r²SCAN+rVV10 converged them, and any other method is a single point on those. Where 17 saddles from the same search were set against experiments, mostly for small molecules on silicon and metals, r²SCAN+rVV10's energy from the gas was off by 0.38 eV on average (70% of their mean size), and too low in 16. Against seven measured activation energies of eliminations from silanes, halodisilanes and germanes in the gas, r²SCAN+rVV10 with zero-point terms was off by 0.18 eV on average (8%), and missed our mark on the changes between like reactions (0.28 eV off, or about 100% of their mean size). On those molecules ωB97M-V (7%) and CCSD(T) (5%) met our marks. The highest step of one atom's removal didn't predict the measured activation energies of eight whole etches of Si and SiO₂, and missed our mark. Three of those, all by halogens or their atoms, had a stage for which no path to a stable product was found, and the other five were off by 0.8 eV on average (about 80%). These checks, and any counts of repeated searches, are from calculations in our DFT code, another code. The quickest 26 of 28 steps that were searched afresh in both codes had the same sort of outcome, though in one a search found only a part of the path. Their r²SCAN+rVV10 barriers and other energies differed by a mean 0.018 eV (under 2%), and by at most 0.05 eV but for two reaction energies (0.13 and 0.28 eV), whose searches probably found different products. The other 2 weren't compared. RPBE has no dispersion term, so can put a state that dispersion binds, as it does a large adsorbed molecule, far too high. The methods' agreement is therefore also counted without it."}, {"for": ["HF", "H₂O"], "about": "Plane-wave PAW DFT on slabs in VASP 6.6.1, with no zero-point terms. A learned potential proposed the structures, r²SCAN+rVV10 converged them, and any other method is a single point on those. Where 17 saddles from the same search were set against experiments, mostly for small molecules on silicon and metals, r²SCAN+rVV10's energy from the gas was off by 0.38 eV on average (70% of their mean size), and too low in 16. Against seven measured activation energies of eliminations from silanes, halodisilanes and germanes in the gas, r²SCAN+rVV10 with zero-point terms was off by 0.18 eV on average (8%), and missed our mark on the changes between like reactions (0.28 eV off, or about 100% of their mean size). On those molecules ωB97M-V (7%) and CCSD(T) (5%) met our marks. The highest step of one atom's removal didn't predict the measured activation energies of eight whole etches of Si and SiO₂, and missed our mark. Three of those, all by halogens or their atoms, had a stage for which no path to a stable product was found, and the other five were off by 0.8 eV on average (about 80%). These checks, and any counts of repeated searches, are from calculations in our DFT code, another code. The quickest 26 of 28 steps that were searched afresh in both codes had the same sort of outcome, though in one a search found only a part of the path. Their r²SCAN+rVV10 barriers and other energies differed by a mean 0.018 eV (under 2%), and by at most 0.05 eV but for two reaction energies (0.13 and 0.28 eV), whose searches probably found different products. The other 2 weren't compared. RPBE has no dispersion term, so can put a state that dispersion binds, as it does a large adsorbed molecule, far too high. The methods' agreement is therefore also counted without it. A value “on a cluster” is a hybrid's on the slab, corrected to the named method on a cluster that is cut from it, and so isn't independent of that hybrid's."}], "members": [{"member": "Br₂", "note": "Its own record lists a doubt. A search for the etchant's first reaction there has a record of its own. It's to the lowest product found.", "r²SCAN+rVV10": -0.65, "HSE06-D3(BJ)": -0.82, "rev-vdW-DF2": -0.59, "RPBE": 0.46}, {"member": "HBr", "r²SCAN+rVV10": 1.13, "HSE06-D3(BJ)": 1.03, "rev-vdW-DF2": 1.03, "RPBE": 1.72}, {"member": "HCl", "r²SCAN+rVV10": 1.05, "HSE06-D3(BJ)": 1.02, "rev-vdW-DF2": 0.99, "RPBE": 1.64}, {"member": "HF", "note": "It's to the lowest product found. The path's own is +0.32 eV in r²SCAN+rVV10. ", "r²SCAN+rVV10": -0.05, "HSE06-D3(BJ)": 0.14, "rev-vdW-DF2": 0.05, "RPBE": 0.54}, {"member": "H₂O", "note": "It's to the lowest product found. The path's own is +0.65 eV in r²SCAN+rVV10. ", "r²SCAN+rVV10": 0.52, "HSE06-D3(BJ)": 0.65, "rev-vdW-DF2": 0.57, "RPBE": 1.17}], "agreement": {"margin": 0.03, "all methods but RPBE": {"on_each_member's_sign": {"agree": 4, "disagree": 1}, "on_each_pair's_order": {"agree": 9, "disagree": 0, "too_close_to_tell": 1}}, "all methods": {"on_each_member's_sign": {"agree": 3, "disagree": 2}, "on_each_pair's_order": {"agree": 9, "disagree": 0, "too_close_to_tell": 1}}, "HSE06-D3(BJ) against r²SCAN+rVV10": {"on_each_member's_sign": {"agree": 4, "disagree": 1}, "on_each_pair's_order": {"agree": 9, "disagree": 0, "too_close_to_tell": 1}, "mean_difference": 0.004, "mean_absolute_difference_as_percent_of_the_mean_size": 18.2, "mean_absolute_difference_in_changes_between_members_as_percent_of_their_mean_size": 20.4}, "rev-vdW-DF2 against r²SCAN+rVV10": {"on_each_member's_sign": {"agree": 4, "disagree": 1}, "on_each_pair's_order": {"agree": 10, "disagree": 0}, "mean_difference": 0.01, "mean_absolute_difference_as_percent_of_the_mean_size": 10.9, "mean_absolute_difference_in_changes_between_members_as_percent_of_their_mean_size": 11.2}, "RPBE against r²SCAN+rVV10": {"on_each_member's_sign": {"agree": 3, "disagree": 2}, "on_each_pair's_order": {"agree": 10, "disagree": 0}, "mean_difference": 0.706, "mean_absolute_difference_as_percent_of_the_mean_size": 103.8, "mean_absolute_difference_in_changes_between_members_as_percent_of_their_mean_size": 23.6}}}]}